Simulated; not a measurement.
{"material": "Fm-3m CaF₂(110) on monolayer MoS₂", "what": "A dielectric film's permittivity, and the inverse capacitance of its ideal interface, calculated in r²SCAN+rVV10", "check_against_measurements": "The interface capacitance from this method failed its check against measurements, so it is only an ideal, abrupt interface's and shouldn't be taken for a real device's. On six measured capacitors it did worse than guessing, being about 60 m²/F too low for two of amorphous Al₂O₃, for which sapphire stood in, and from 7 too low to 9 too high for the others. The permittivities were far better than guessing, but also missed the bars that were set beforehand: the static one through a few crystals with soft modes, and the electronic one narrowly.", "cell": {"method": "Both lattices are from r²SCAN+rVV10 in VASP, and the channel is strained to fit the film. This is the pair's smallest fit, whose faces needn't be those that would grow. The learned potential PET-MAD, with D3's dispersion, relaxed 32 placings and chose the endings and how the two lie, on a thicker channel that was then cut to one layer. r²SCAN+rVV10 in our DFT code then relaxed the stack to 0.01 eV/Å, within any symmetry that it nearly had, and with the channel's furthest plane of atoms held where that potential left it. The DFT runs have no spin. It wasn't searched for unstable modes, and nothing tests whether the two would react.", "film": {"bulk_lattice_lengths_A": [5.427, 5.427, 5.427], "atoms": 165, "thickness_between_outer_atoms_A": 19.2, "plane_at_the_interface_before_relaxing": "5 Ca and 10 F"}, "channel": {"bulk_lattice_lengths_A": [3.175, 3.175, 12.402], "atoms": 36, "thickness_between_outer_atoms_A": 3.2, "plane_at_the_interface_before_relaxing": "12 S", "strain_in_the_plane": "+0.7% and −1.3%"}, "shortest_distance_across": "3.04 Å, from the channel's S to the film's F"}, "warnings": ["The film meets the channel with a bare cut of its crystal, whose atoms lack neighbours. A real, passivated face may lie further off, and each Å of vacuum adds 11.3 m²/F."], "definitions": "The permittivity is along the film's normal. For a film of thickness t, 1/C per area is t/(ε ε₀) plus this one interface's inverse capacitance, and a capacitor's other interface adds its own. t counts from where the film would begin if all its atoms had the density of its middle, and each Å by which that plane is moved into the film adds 11.29/ε m²/F. A negative value only means that the film acts thinner than t. The added oxide thickness is the same quantity in Å of SiO₂. The channel's quantum capacitance is left out, and is a further term in series, which can be far larger. Here t counts from 1.95 Å above the channel's highest atom. Our DFT code's own output counts t from the input's dielectric_boundary, midway between the two sides, so it prints another value.", "with_relaxed_ions": {"method": "r²SCAN+rVV10, on 3×3 k-points with 0.026 eV of Fermi–Dirac smearing. A charged sheet over the film draws in 3×10¹² electrons per cm², and the values come from a straight line through the potential's change in the film. The ions relax in its field, at 0 K, with the film free along its normal and in shear but clamped in its plane. In a first attempt the gate moved an atom by 1.21 Å, so the stack was relaxed more tightly beforehand. That moved atoms up to 0.90 Å from the structure below, and for these values t counts from 1.96 Å above the highest atom under the film.", "program": "Our DFT code (PAW, 500 eV)", "known_error": "The permittivity was a median of 4% from measurements at room temperature, on 39 crystals, but four of the five measured above 30 came out 18 to 110% too high. The inverse capacitance failed its check, and in trials on about 40 stacks a thicker film, a tighter relaxation or an electrode's finer k-mesh moved it by up to 0.8 m²/F, but for one that then fell into another structure.", "warnings": ["Some of these results are doubtful; see the notes after them."], "errors_from_the_lines_bend_and_any_leak_alone": {"permittivity": 0.006, "inverse_capacitance_m2_per_F": 0.02}, "static_permittivity": 6.94, "inverse_interface_capacitance_m2_per_F": 8.0, "added_oxide_thickness_A": 2.8, "notes_on_the_results": {"warnings": ["The structure below isn't a minimum, as a tighter relaxation moved atoms by up to 0.90 Å. The frozen values are from before that and the relaxed ones from after, so they differ by more than the ions' response."]}}, "with_frozen_ions": {"method": "r²SCAN+rVV10, on 3×3 k-points with 0.026 eV of Fermi–Dirac smearing. A charged sheet over the film draws in 3×10¹² electrons per cm², and the values come from a straight line through the potential's change in the film. The ions are frozen.", "program": "Our DFT code (PAW, 500 eV)", "known_error": "The permittivity was 5% too high on average, against 36 measured crystals. This inverse capacitance wasn't compared with measurements. A k-mesh twice as fine moved it by up to 0.3 m²/F on ten electrodes. VASP repeated it within 0.5 on five of the six stacks that had a value in both codes.", "warnings": ["Some of these results are doubtful; see the notes after them."], "errors_from_the_lines_bend_and_any_leak_alone": {"permittivity": 0.0002, "inverse_capacitance_m2_per_F": 0.005}, "electronic_permittivity": 2.21, "inverse_interface_capacitance_m2_per_F": 9.9, "added_oxide_thickness_A": 3.4, "notes_on_the_results": {"warnings": ["The structure below isn't a minimum, as a tighter relaxation moved atoms by up to 0.90 Å. The frozen values are from before that and the relaxed ones from after, so they differ by more than the ions' response."]}}, "bulk_crystal": {"method": "The dielectric response of the film's bulk crystal in r²SCAN+rVV10, along the film's normal, at 0 K and in a fixed cell", "program": "our DFT code", "known_error": "Against measurements, the electronic value was 5% too high on average (41 crystals). The static one was a median of 5% off (43), but up to 60% too high where a mode is soft, and over three times too high in rutile.", "pressure_at_this_lattice_GPa": -0.5, "static_permittivity": 7.05, "electronic_permittivity": 2.2}, "structure": {"about": "As relaxed above. The first 165 atoms are the film's.", "cell_in_the_plane_A": [[-7.675, 5.427], [-3.837, -10.854]], "symbols": "Ca F F Ca F F Ca F F Ca F F Ca F F Ca F F Ca F F Ca F F Ca F F Ca F F Ca F F Ca F F Ca F F Ca F F Ca F F Ca F F Ca F F Ca F F Ca F F Ca F F Ca F F Ca F F Ca F F Ca F F Ca F F Ca F F Ca F F Ca F F Ca F F Ca F F Ca F F Ca F F Ca F F Ca F F Ca F F Ca F F Ca F F Ca F F Ca F F Ca F F Ca F F Ca F F Ca F F Ca F F Ca F F Ca F F Ca F F Ca F F Ca F F Ca F F Ca F F Ca F F Ca F F Ca F F Ca F F S Mo S S Mo S S Mo S S Mo S S Mo S S Mo S S Mo S S Mo S S Mo S S Mo S S Mo S S Mo S", "positions_A": "-7.64 -5.45 31.02; -5.72 -4.16 31.19; -5.72 -1.31 31.19; -5.72 -2.74 29.35; -7.64 -1.39 29.24; -7.64 -4.09 29.24; -7.64 -5.45 27.33; -5.72 -4.09 27.37; -5.72 -1.38 27.37; -5.72 -2.74 25.45; -7.64 -1.38 25.44; -7.64 -4.09 25.44; -7.64 -5.45 23.53; -5.72 -4.10 23.53; -5.72 -1.38 23.53; -5.72 -2.74 21.62; -7.64 -1.38 21.62; -7.64 -4.09 21.62; -7.64 -5.45 19.71; -5.72 -4.10 19.70; -5.72 -1.38 19.70; -5.72 -2.74 17.78; -7.64 -1.38 17.80; -7.64 -4.09 17.80; -7.64 -5.45 15.91; -5.72 -4.09 15.87; -5.73 -1.38 15.87; -5.72 -2.74 13.89; -7.64 -1.39 13.98; -7.64 -4.09 13.98; -7.64 -5.46 12.20; -5.71 -4.16 12.04; -5.70 -1.32 12.06; -7.64 -0.02 31.02; -5.72 1.27 31.19; -9.56 -6.74 31.19; -5.72 2.69 29.35; -7.64 4.04 29.24; -7.64 1.34 29.24; -7.64 -0.02 27.33; -5.72 1.33 27.37; -5.72 4.05 27.37; -5.72 2.69 25.45; -7.64 4.04 25.44; -7.64 1.33 25.44; -7.64 -0.02 23.53; -5.72 1.33 23.53; -9.56 -6.81 23.53; -5.72 2.69 21.62; -7.64 4.04 21.62; -7.64 1.33 21.62; -7.64 -0.02 19.71; -5.72 1.33 19.71; -9.56 -6.81 19.71; -5.72 2.69 17.79; -7.64 4.04 17.80; -7.64 1.33 17.80; -7.64 -0.03 15.91; -5.73 1.33 15.88; -5.72 4.05 15.88; -5.72 2.69 13.91; -7.64 4.04 14.00; -7.64 1.34 13.99; -7.63 -0.02 12.20; -5.71 1.27 12.07; -9.56 -6.76 12.06; -3.80 -5.45 31.02; -1.88 -4.16 31.19; -1.88 -1.31 31.19; -1.88 -2.74 29.35; -3.80 -1.39 29.24; -3.80 -4.09 29.24; -3.80 -5.45 27.33; -1.88 -4.09 27.37; -1.88 -1.38 27.37; -1.88 -2.74 25.45; -3.80 -1.38 25.44; -3.80 -4.09 25.44; -3.80 -5.45 23.52; -1.88 -4.10 23.53; -1.88 -1.38 23.53; -1.88 -2.74 21.62; -3.80 -1.38 21.62; -3.80 -4.09 21.62; -3.80 -5.45 19.71; -1.89 -4.10 19.71; -1.88 -1.38 19.71; -1.88 -2.74 17.79; -3.80 -1.38 17.80; -3.80 -4.09 17.79; -3.80 -5.45 15.90; -1.88 -4.10 15.87; -1.88 -1.38 15.88; -1.88 -2.74 13.91; -3.80 -1.40 14.02; -3.81 -4.09 13.99; -3.81 -5.45 12.19; -1.88 -4.14 12.07; -1.89 -1.31 12.08; -3.80 -0.02 31.02; -1.88 1.27 31.19; -5.72 -6.74 31.19; -5.72 -8.16 29.35; -7.64 -6.81 29.24; -3.80 1.34 29.24; -3.80 -0.02 27.33; -5.72 -9.52 27.37; -5.72 -6.81 27.37; -5.72 -8.16 25.45; -7.64 -6.81 25.44; -3.80 1.33 25.44; -3.80 -0.02 23.53; -5.72 -9.52 23.53; -5.72 -6.81 23.53; -5.72 -8.16 21.62; -7.64 -6.81 21.62; -3.80 1.33 21.62; -3.80 -0.02 19.71; -1.88 1.33 19.70; -5.72 -6.81 19.70; -5.72 -8.16 17.78; -7.64 -6.81 17.80; -3.80 1.34 17.80; -3.80 -0.03 15.92; -5.71 -9.52 15.88; -5.72 -6.81 15.87; -5.72 -8.16 13.90; -7.64 -6.81 14.00; -3.80 1.35 14.02; -3.80 -0.02 12.24; -1.90 1.27 12.08; -5.73 -6.75 12.05; -11.48 -5.45 31.02; -9.56 -4.16 31.19; -9.56 -1.31 31.19; -9.56 -2.74 29.35; -3.80 -6.81 29.24; -3.80 -9.51 29.24; -11.48 -5.45 27.33; -9.56 -4.09 27.37; -9.56 -1.38 27.37; -9.56 -2.74 25.45; -3.80 -6.81 25.44; -3.80 -9.52 25.44; 0.04 -0.02 23.53; -9.56 -4.10 23.53; -9.56 -1.38 23.53; -9.56 -2.74 21.62; -3.80 -6.81 21.62; -3.80 -9.52 21.62; -7.64 5.40 19.71; -9.56 -4.09 19.70; -9.56 -1.38 19.70; -9.56 -2.74 17.78; -3.80 -6.81 17.80; -3.80 -9.52 17.80; -3.80 -10.88 15.91; -9.56 -4.09 15.86; -9.56 -1.38 15.86; -9.56 -2.74 13.88; -3.80 -6.81 13.98; -3.79 -9.51 13.98; 0.03 -0.03 12.21; -9.56 -4.16 12.02; -9.55 -1.31 12.01; -7.17 -4.55 6.04; -8.23 -6.06 7.59; -7.18 -4.55 9.14; -6.85 -1.39 6.02; -7.92 -2.89 7.58; -6.87 -1.39 9.14; -6.52 1.77 6.01; -7.59 0.28 7.57; -6.54 1.79 9.13; -10.04 -5.91 6.01; -7.28 3.44 7.56; -10.07 -5.91 9.12; -9.72 -2.74 6.00; -10.78 -4.24 7.56; -9.74 -2.74 9.13; -9.40 0.42 6.01; -2.79 -6.51 7.56; -9.41 0.42 9.12; -1.42 -1.84 6.01; -2.48 -3.34 7.57; -1.40 -1.85 9.13; -4.94 -9.52 6.02; -2.15 -0.18 7.58; -4.91 -9.54 9.13; -4.62 -6.36 6.03; -5.67 -7.87 7.60; -4.59 -6.36 9.14; -4.30 -3.20 6.03; -5.35 -4.70 7.59; -4.28 -3.20 9.16; -3.98 -0.03 6.04; -5.04 -1.54 7.60; -3.97 -0.03 9.14; -7.49 -7.72 6.03; -4.72 1.64 7.59; -7.49 -7.72 9.16"}, "run_times": ["structure search with the learned potential PET-MAD and D3 (237 atoms): 332 s on 16 vCPUs (Intel Xeon).", "r²SCAN+rVV10 relaxation of the stack in our DFT code (201 atoms): 359 s on 32 vCPUs (AMD EPYC).", "r²SCAN+rVV10 gating of the stack with frozen ions in our DFT code (201 atoms): 818 s on 32 vCPUs (AMD EPYC).", "r²SCAN+rVV10 gating of the stack with relaxed ions in our DFT code, 2 runs (201 atoms): 6,970 to 9,400 s each on 60 vCPUs (Intel Xeon).", "r²SCAN+rVV10 dielectric response of the bulk crystal in our DFT code (3 atoms): 15 s on 16 vCPUs (AMD EPYC)."]}